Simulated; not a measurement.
{"formula": "Ru2AlGe", "space_group": "Pmma", "property": "electric field gradients and quadrupole couplings", "method": {"name": "r²SCAN", "program": "dft", "known_error": "In our tests on 74 crystals, 83 quadrupole couplings of various elements lay typically 10% from the measured ones, and within 25% four times in five, though small ones can be far off."}, "notes": ["The gradients are for atoms at rest. Vzz is the tensor's principal value of largest size. A coupling is the size of eQVzz/h, for the isotope's tabulated quadrupole moment Q (Stone, IAEA, INDC(NDS)-0833, 2021). A site's number counts its element's sites in the structure's order."], "caution": "Some of these results are doubtful; see the notes after them.", "values": {"sites": {"Ru1": {"Vzz_1e21_V_per_m2": 1.9, "asymmetry": 0.53, "isotope": "101Ru", "quadrupole_coupling_size_MHz": 21.2, "highest_NQR_line_MHz": 6.06}, "Ru2": {"Vzz_1e21_V_per_m2": 1.13, "asymmetry": 0.67, "isotope": "101Ru", "quadrupole_coupling_size_MHz": 12.6, "highest_NQR_line_MHz": 3.52}, "Al": {"Vzz_1e21_V_per_m2": 0.49, "asymmetry": 0.33, "Vzz_axis": "along c", "isotope": "27Al", "quadrupole_coupling_size_MHz": 1.75, "highest_NQR_line_MHz": 0.513}, "Ge": {"Vzz_1e21_V_per_m2": -1.72, "asymmetry": 0.15, "isotope": "73Ge", "quadrupole_coupling_size_MHz": 8.17, "highest_NQR_line_MHz": 1.36}}}, "structure": {"cell": {"a": 4.217, "b": 2.995, "c": 8.469}, "sites": [["Ru", "2e", 0.25, 0, 0.1182], ["Ru", "2e", 0.25, 0, 0.629], ["Al", "2f", 0.25, 0.5, 0.3798], ["Ge", "2f", 0.25, 0.5, 0.8669]], "relaxed_in": "r²SCAN", "starting_structure": "a calculated one from the Alexandria database"}, "ground_state": {"method": "r²SCAN", "program": "dft", "energy_above_hull_meV_per_atom": 6, "magnetic_order": "none"}, "notes_on_the_results": {"notes": ["By Löwdin's projections, Al's p orbital along the axis of Vzz holds 0.70 electrons, and the two across it 0.71 each on average. These counts move charge from anions to cations, so they compare only between sites with like neighbours, and to about 0.03 electron. In our tests an imbalance of under 0.2 electron followed the gradient poorly.", "At Ru1, Ru2 and Ge, a coarser mesh of k-points may change the gradient by up to a quarter, or by 0.04 × 10²¹ V/m² where it is small."]}, "run_times": {"this_property": ["r²SCAN single point with electric field gradients, 2 runs (8 atoms): 10 s (1,728 k-points) and 33 s (3,640 k-points) on 16 vCPUs (Intel Xeon).", "r²SCAN single point (8 atoms, 840 k-points): 32 s on 4 vCPUs (Intel Xeon).", "Together these used 14 vCPU-minutes."]}}